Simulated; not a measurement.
{"formula": "PdPtSb", "space_group": "Pnma", "property": "orbital make-up of the electronic states", "method": {"name": "r²SCAN, with Löwdin's projections of the states", "program": "our DFT code", "known_error": "In our tests on 61 crystals, our DFT code and VASP agreed within 0.05 eV on a centre and 1 point on a share nine times in ten, but another choice of orbitals often changes a share by 10 to 60% of itself, and typically moves a centre by 0.1 eV, or by 0.3 for an early metal's d and 0.7 for a metal's p."}, "notes": ["Our DFT code projects the states on free atoms' orbitals, made orthogonal by Löwdin's method, and our own script averages over energy, so counts and shares are approximate.", "A shell's centre is the mean energy of the middle 80% of its filled states, over all its element's atoms, and its marks are the means around their 10% and 90% points. Its count includes its share of the bonds, so a formally empty shell has one too.", "Energies are from the Fermi level, and states are counted down to −12 eV, or −17 for Sb 5s and Sb 5p. A shell may have gaps between its marks, so its centre is a mean and needn't be a level. Weight in a distant band can pull a mark far out, and the centre too.", "Densities of states are of both spins, and are converged to about 5%, except beside narrow peaks and in dips. Those at the Fermi level are averaged over about 0.1 eV, so beside a steep edge they take in its tail.", "The rest of the states lies in shells that aren't named, such as most elements' outer s, or in no orbital, as between the atoms. Most metals' empty p shells aren't projected on, so their neighbours' counts and shares take in part of that weight.", "These states are calculated without spin–orbit coupling, which would split Pt 5d and Sb 5p."], "values": {"filled_shells": {"Pd 4d": {"electrons_per_atom": 9.4, "centre_eV": -2.95, "lower_mark_eV": -5.0, "upper_mark_eV": -1.4}, "Pt 5d": {"electrons_per_atom": 9.1, "centre_eV": -3.59, "lower_mark_eV": -5.8, "upper_mark_eV": -1.5}, "Sb 5s": {"electrons_per_atom": 1.6, "centre_eV": -10.23, "lower_mark_eV": -11.7, "upper_mark_eV": -2.7}, "Sb 5p": {"electrons_per_atom": 3.2, "centre_eV": -4.58, "lower_mark_eV": -6.8, "upper_mark_eV": -0.8}}, "states_at_the_fermi_level_per_eV_per_atom": 0.47, "mean_states_per_eV_per_atom_in_ranges_from_the_fermi_level": {"−1.5 to 0 eV": 0.61, "−0.3 to 0 eV": 0.47, "0 to 0.3 eV": 0.4, "0 to 1.5 eV": 0.41}, "shares_at_the_fermi_level_percent": {"Sb 5p": 34, "Pt 5d": 24, "Pd 4d": 23, "Sb 5s": 6, "the rest": 13}, "states_at_the_fermi_level_per_eV_per_atom_of_its_element": {"Pd 4d": 0.33, "Pt 5d": 0.34, "Sb 5s": 0.083, "Sb 5p": 0.48}}, "structure": {"cell": {"a": 7.953, "b": 4.507, "c": 6.144}, "sites": [["Pd", "4c", 0.062, 0.25, 0.127], ["Pt", "4c", 0.4067, 0.25, 0.9191], ["Sb", "4c", 0.2502, 0.25, 0.5343]], "relaxed_in": "r²SCAN", "starting_structure": "a calculated one from the Alexandria database"}, "ground_state": {"method": "r²SCAN", "program": "our DFT code", "energy_above_hull_meV_per_atom": 82, "magnetic_order": "none"}, "notes_on_the_results": {"notes": ["Within 1.5 eV of the Fermi level the density of states, per eV and atom and averaged over about 0.1 eV, is highest (1.03) at −1.45 eV. Within 1.5 eV of the Fermi level it is lowest (0.33) at the upper end of that range."]}, "run_times": {"this_property": ["Our DFT code, r²SCAN single point with density of states (12 atoms, 240 k-points, 1,485-point k-mesh for the density of states): 65 s on 16 vCPUs (Intel Xeon)."]}}